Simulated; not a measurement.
{"formula": "Sc4TeS2", "space_group": "Cmcm", "property": "surface energy and work function", "of": {"face": "(1 3 0)", "termination": "Te, with Sc at 0.12 Å beneath it as cut"}, "method": {"name": "r²SCAN on a slab", "program": "dft", "known_error": "In our r²SCAN tests, work functions were 0.2 eV too low on average and up to 0.7 (37 faces of 16 crystals), and five elements' mean surface energies within 21% of measurement; compounds' are untested."}, "notes": ["The surface stress is rough: in our test on one face of a metal, it went from 0.8 to 1.9 N/m with the mesh and the thickness.", "The slab is bare and stoichiometric. A learned potential (PET-OMat) chose its cut and starting positions, from which r²SCAN relaxed it. A reconstruction may have been missed, and no other thickness was tried.", "The values leave out spin–orbit coupling."], "values": {"surface_energy_J_per_m2": 0.7, "work_function_eV": 3.05, "tensile_surface_stress_averaged_over_directions_N_per_m": 1.6, "outer_atoms_move_out_from_slab_middle_A": {"Te": 0.22}}, "structure": {"cell": {"a": 3.746, "b": 12.22, "c": 12.466}, "sites": [["Sc", "4a", 0, 0, 0], ["Sc", "4c", 0, 0.4223, 0.25], ["Sc", "8f", 0, 0.2658, 0.6158], ["Te", "4c", 0, 0.1035, 0.25], ["S", "8f", 0, 0.3656, 0.0588]], "relaxed_in": "r²SCAN", "starting_structure": "a calculated one from the Alexandria database", "slab": {"atoms": 56, "thickness_A": 11.0, "surface_cell": {"a": 8.3, "b": 12.47, "gamma": 90.0}}}, "ground_state": {"method": "r²SCAN", "program": "dft", "energy_above_hull_meV_per_atom": 26, "magnetic_order": "none"}, "notes_on_the_results": {"notes": ["The cut breaks 9.7 Sc–Sc (3.40 to 3.55 Å), 7.7 Sc–S (2.57 to 2.60 Å) and 5.8 Sc–Te (2.90 to 2.98 Å) bonds per nm², for the two new faces together."]}, "run_times": {"this_property": ["The learned potential PET-OMat, first guess at the structure, which DFT may not use (14 atoms): 10 s on 4 vCPUs (Intel Xeon).", "The learned potential PET-OMat, screening and relaxations of candidate slabs, 3 runs (at most 112 atoms): from 41 s (1 face) to 7.0 min (14 faces) on 16 vCPUs, summing to 8.6 min.", "r²SCAN relaxation in a fixed cell (56 atoms, 15 k-points, cell with vacuum, 5 steps): 5 s on one H100 GPU.", "r²SCAN single point, 2 runs: 19 s (14 atoms, 840 k-points) and 69 s (56 atoms, 35 k-points, cell with vacuum) on 16 vCPUs (AMD EPYC).", "r²SCAN single point (28 atoms, 450 k-points): 4.2 min on 4 vCPUs (AMD EPYC).", "r²SCAN relaxation in a fixed cell, 3 runs (cell with vacuum): from 30 s (14 atoms, 60 k-points, 4 steps) to 72 s (84 atoms, 9 k-points, 7 steps) on 16 vCPUs (AMD EPYC), summing to 2.4 min.", "r²SCAN single point, 5 runs: from 32 s (14 atoms, 810 k-points) to 85 s (84 atoms, 25 k-points, cell with vacuum) on 16 vCPUs (AMD EPYC), summing to 4.5 min.", "Together these used 4.8 vCPU-hours and 5 s of an H100.", "These runs were for 4 cuts of its faces together."]}}